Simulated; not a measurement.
{"formula": "InN", "space_group": "P6_3mc", "property": "a dopant's or impurity's charge states, levels and formation energy", "of": {"defect": "Zn on In's site"}, "series": ["Guests on In's site in InN (P6_3mc)", "Zn on In's site in different crystals"], "results": {"r²SCAN": {"method": {"name": "r²SCAN supercell at one k-point, searched from several starting structures in PBEsol, corrected for its size, and set against HSE06's band edges, with the energies of the states that are stable or nearly so from a larger supercell of 140 atoms at four k-points", "program": "VASP 6.6.1 for the supercells and the alignment of the band edges, and our DFT code for the host's permittivities, gap in HSE06 and competing phases, with our own scripts for the search, the relaxations and the size correction", "known_error": "As it's run here, 23 levels of single acceptors were 0.20 eV from measured ones on average, or 48% of their mean depth, and mostly too deep. It gave no value for 1 more, which may be the harder ones. For impurities of all sorts it missed our pass mark in Ge, since it lacked over a fifth of the levels and it often mistook the change from one guest to another: 29 levels were 24% of the gap off on average, and mostly too high. The tests of the method as it's run here weren't blind: the calculation, and our rules for which values count, were refined after results on those cases had been seen, though nothing was fitted to them. With earlier builds and no larger supercell, a blind test missed our pass mark on 15 acceptors, whose depths were 0.20 eV from measured ones on average (75% of the mean depth), and mostly too large. Formation energies were checked only for 8 interstitial 3d metals in Si, and were 0.43 eV (16%) from measured ones on average, and mostly too low.", "formation_energies": "They are VASP's, all raised by 0.04 eV, which is our DFT code's difference from it on single points at a charge of −1, each with its own elements. That is because VASP's PAW files here are lighter."}, "values": {"host_band_gap_in_HSE06_eV": 0.68, "stable_charges": [0, -1], "transition_levels": [{"charges": "0/-1", "above_valence_band_eV": 0.1, "below_conduction_band_eV": 0.58, "kind": "probably a shallow acceptor"}], "formation_energy_with_fermi_level_at_valence_band_top_eV": {"0": 2.17, "-1": 2.27}, "formation_energy_with_fermi_level_in_mid_gap_eV": 1.93, "growth_for_these_energies": {"chemical_potentials_from_elements_at_0_K_eV": {"Zn": -0.03, "In": 0.0}, "in_equilibrium_with": ["elemental In", "solid ZnIn₂ from Alexandria"]}, "unpaired_electrons": {"0": 1, "-1": 0}}, "bader_charges": {"method": "Bader's partition of r²SCAN's density in our DFT code, on VASP's structures and spins, in units of e. They are usually much smaller than formal charges.", "by_the_cell's_charge": {"0": {"guest": 1.14, "atom_that_it_replaces": 1.55, "nearest_neighbours": [{"element": "N", "count": 4, "mean_charge": -1.49, "in_the_perfect_crystal": -1.55}]}, "−1": {"guest": 1.12, "atom_that_it_replaces": 1.55, "nearest_neighbours": [{"element": "N", "count": 4, "mean_charge": -1.53, "in_the_perfect_crystal": -1.55}]}}}, "second_code": {"method": "Our DFT code repeated the stable states in r²SCAN as single points on VASP's structures and spins, with its own PAW files and its own energies of the elements. It then searched each for a lower electronic state, with the spin free and the atoms held. The structures, the band edges, any change in a larger supercell and any hydrogen-like estimate are taken from the first calculation, so those aren't checked.", "levels_above_valence_band": {"(0/−1)": {"VASP_eV": 0.1, "dft_eV": 0.1, "difference_as_percent_of_the_gap": 0.0}}, "formation_energy_from_the_elements_in_mid_gap": {"VASP_eV": 1.86, "dft_eV": 1.9, "difference_as_percent": 2.0}, "search_by_charge": {"0": "It found no state more than 0.05 eV lower.", "−1": "It found no state more than 0.05 eV lower."}}}, "HSE06": {"method": {"name": "HSE06 supercell at one k-point, with the atoms relaxed from where r²SCAN left them after a search in PBEsol, and also from where the other hybrid did, and corrected for its size, with r²SCAN's changes of energy in a larger supercell of 140 atoms at four k-points", "program": "Our DFT code, after the semilocal runs in VASP 6.6.1, with our own scripts for the search, the relaxations and the size correction", "known_error": "As it's run here, 22 levels of single acceptors were 0.12 eV from measured ones on average, or 29% of their mean depth. It gave no value for 2 more, which may be the harder ones. For impurities of all sorts it missed our pass mark in Ge, since it lacked over a fifth of the levels and it often mistook the change from one guest to another: 30 levels were 24% of the gap off on average, and mostly too high. The tests of the method as it's run here weren't blind: the calculation, and our rules for which values count, were refined after results on those cases had been seen, though nothing was fitted to them."}, "values": {"host_band_gap_eV": 0.68, "stable_charges": [0, -1], "transition_levels": [{"charges": "0/-1", "above_valence_band_eV": 0.28, "below_conduction_band_eV": 0.4}], "capture_of_a_carrier": {"charge_before": 0, "captures": "electron", "zero_phonon_line_eV": 0.4, "relaxation_energy_eV": 0.85, "mean_phonon_energy_meV": 29, "huang_rhys_factor": 29.1, "classical_barrier_to_nonradiative_capture_eV": 0.06, "emission_peak_if_radiative_eV": null, "emission_width_at_300_K_eV": null}}}, "DD-RSH-CAM": {"method": {"name": "DD-RSH-CAM supercell at one k-point, with the atoms relaxed from where r²SCAN left them after a search in PBEsol, and from its own state with a further hole, and corrected for its size, with r²SCAN's changes of energy in a larger supercell of 140 atoms at four k-points", "program": "Our DFT code, after the semilocal runs in VASP 6.6.1, with our own scripts for the search, the relaxations and the size correction", "known_error": "As it's run here, 20 levels of single acceptors were 0.53 eV from measured ones on average, or 122% of their mean depth, and mostly too deep. We count that as a miss. It gave no value for 4 more, which may be the harder ones. For impurities of all sorts it missed our pass mark in Ge, since it lacked over a fifth of the levels and it often mistook the change from one guest to another: 30 levels were 23% of the gap off on average, and mostly too high. The tests of the method as it's run here weren't blind: the calculation, and our rules for which values count, were refined after results on those cases had been seen, though nothing was fitted to them."}, "values": {"host_band_gap_eV": 0.68, "stable_charges": [0, -1], "transition_levels": [{"charges": "0/-1", "above_valence_band_eV": 0.53, "below_conduction_band_eV": 0.15}]}}}, "formation_energy_from_the_elements_in_mid_gap": {"about": "The guest comes from its element at 0 K, and any atom that it replaces returns to its own, so no compound limits their chemical potentials. The Fermi level is in the middle of HSE06's gap, and each method has its own lowest charge there. The elements have r²SCAN's structures and magnetic orders in each method, but for weak moments and moves worth under 0.05 eV, and any change that r²SCAN found in a larger supercell is added in each, unless the notes on HSE06 say otherwise. Unless it's noted otherwise, the r²SCAN and rev-vdW-DF2 values are VASP's, shifted by our DFT code's difference from it on single points in r²SCAN. The HSE06 value comes from the same code and supercells as its levels, with no dispersion forces. The rev-vdW-DF2 value comes from single points in VASP on r²SCAN's structures and spins, at each charge within 0.5 eV of the lowest in r²SCAN. HSE06's and rev-vdW-DF2's formation energies haven't been checked against measurements.", "r²SCAN": {"program": "VASP, shifted towards our DFT code", "charge": -1, "energy_eV": 1.9}, "HSE06": {"program": "our DFT code", "charge": -1, "energy_eV": 1.79, "by_charge_with_fermi_level_at_valence_band_top_eV": {"0": 1.85, "−1": 2.13}}, "rev-vdW-DF2": {"program": "VASP, shifted towards our DFT code", "charge": -1, "energy_eV": 1.58}, "agreement": {"on_the_sign": "they agree", "spread_as_percent_of_the_mean_size": 18}}, "explaining_quantities": {"about": "These are for the first supercell, and the charges that came out stable, except those whose energy is only an estimate. Each functional relaxes from the last one's structure, and stops once it's predicted to gain under 8 meV more (16 in r²SCAN, after its first step), so distances may be a few hundredths of an Å off its own minimum, or still the last one's. One k-point can split bonds that should be equal, by as much as 6% for a soft centre in a narrow gap, and so a splitting of that size doesn't show a real distortion. A guest's move off its site may be false too. Orbitals are Kohn–Sham ones at the supercell's one k-point, which misses the band edges, and count from that functional's own valence-band top with no correction for the cell's charge, so they aren't transition levels. The nearest atoms needn't all be bonded.", "host_band_edges_on_r²SCAN's_structure_with_the_mean_potentials_aligned": {"r²SCAN": {"valence_band_top_eV": 0.0, "conduction_band_bottom_eV": 0.08}, "HSE06": {"valence_band_top_eV": -0.49}}, "host_static_permittivity_in_HSE06_principal_values": [12.0, 12.0, 13.5], "r²SCAN": {"moments_and_shares": "within VASP's atomic spheres", "nearest_atoms_of_the_replaced_atom_Å": {"N": [2.16, 2.16, 2.16, 2.17]}, "by_charge": {"0": {"nearest_atoms_Å": {"N": [2.04, 2.05, 2.06, 2.07]}, "guest_off_its_site_Å": 0.02, "largest_move_of_a_host_atom_Å": 0.12, "the_cell's_moment_μB": 1, "moment_on_the_guest_μB": 0.03, "highest_filled_orbital": {"eV": -0.06, "percent_on_the_guest": 4}, "lowest_empty_orbital": {"eV": 0.06, "percent_on_the_guest": 5}}, "-1": {"nearest_atoms_Å": {"N": [2.06, 2.06, 2.06, 2.06]}, "guest_off_its_site_Å": 0.01, "largest_move_of_a_host_atom_Å": 0.11, "the_cell's_moment_μB": 0, "highest_filled_orbital": {"eV": 0.05, "percent_on_the_guest": 6}, "lowest_empty_orbital": {"eV": 1.45, "percent_on_the_guest": 1}}}}, "HSE06": {"moments_and_shares": "Hirshfeld's and Voronoi's, in our DFT code", "nearest_atoms_of_the_replaced_atom_Å": {"N": [2.16, 2.16, 2.16, 2.17]}, "by_charge": {"0": {"no_atom_moved_in_this_functional": true, "nearest_atoms_Å": {"N": [2.0, 2.01, 2.02, 2.77]}, "guest_off_its_site_Å": 0.37, "largest_move_of_a_host_atom_Å": 0.24, "the_cell's_moment_μB": 1, "moment_on_the_guest_μB": 0.02, "highest_filled_orbital": {"eV": -0.16, "percent_on_the_guest": 1}, "lowest_empty_orbital": {"eV": 1.3, "percent_on_the_guest": 5}}, "-1": {"nearest_atoms_Å": {"N": [2.08, 2.09, 2.09, 2.09]}, "guest_off_its_site_Å": 0.01, "largest_move_of_a_host_atom_Å": 0.08, "the_cell's_moment_μB": 0, "highest_filled_orbital": {"eV": -0.03, "percent_on_the_guest": 2}, "lowest_empty_orbital": {"eV": 2.06, "percent_on_the_guest": 1}}}}, "DD-RSH-CAM": {"moments_and_shares": "Hirshfeld's and Voronoi's, in our DFT code", "nearest_atoms_of_the_replaced_atom_Å": {"N": [2.16, 2.16, 2.16, 2.17]}, "by_charge": {"0": {"nearest_atoms_Å": {"N": [2.0, 2.01, 2.02, 2.77]}, "guest_off_its_site_Å": 0.37, "largest_move_of_a_host_atom_Å": 0.24, "the_cell's_moment_μB": 1, "moment_on_the_guest_μB": 0.02, "highest_filled_orbital": {"eV": -0.17, "percent_on_the_guest": 1}, "lowest_empty_orbital": {"eV": 1.78, "percent_on_the_guest": 5}}, "-1": {"nearest_atoms_Å": {"N": [2.09, 2.09, 2.09, 2.09]}, "guest_off_its_site_Å": 0.01, "largest_move_of_a_host_atom_Å": 0.08, "the_cell's_moment_μB": 0, "highest_filled_orbital": {"eV": -0.06, "percent_on_the_guest": 2}, "lowest_empty_orbital": {"eV": 2.23, "percent_on_the_guest": 1}}}}}, "structure": {"host": {"relaxed_in": "r²SCAN", "relaxed_by": "our DFT code", "cell": {"a": 3.547, "c": 5.722}, "sites": [["In", "2b", "1/3", "2/3", 0], ["N", "2b", "1/3", "2/3", 0.3794]], "starting_structure": "a measured one from the Crystallography Open Database"}, "defect_in_r²SCAN": {"supercell_vectors_Å": [[10.642, 0.0, 0.0], [5.321, 9.217, 0.0], [0.0, 0.0, 11.444]], "the_16_nearest_atoms_from_the_guest_by_charge_Å": {"0": [["N", -0.01, -0.01, 2.04], ["N", -0.01, 1.94, -0.67], ["N", 1.68, -0.98, -0.67], ["N", -1.7, -0.98, -0.67], ["In", -0.02, 2.0, 2.8], ["In", 1.73, -1.03, 2.8], ["In", -1.76, -1.02, 2.8], ["In", -0.02, 2.01, -2.83], ["In", 1.73, -1.02, -2.83], ["In", -1.76, -1.02, -2.83], ["In", 1.75, 3.04, -0.02], ["In", 3.5, -0.01, -0.02], ["In", -1.76, 3.04, -0.02], ["In", 1.75, -3.05, -0.02], ["In", -3.52, 0.0, -0.02], ["In", -1.76, -3.05, -0.02]], "-1": [["N", 0.0, -0.01, 2.06], ["N", 0.01, 1.95, -0.66], ["N", 1.7, -0.97, -0.66], ["N", -1.7, -0.98, -0.66], ["In", 0.0, 2.01, 2.8], ["In", 1.74, -1.01, 2.8], ["In", -1.75, -1.01, 2.8], ["In", 1.74, -1.01, -2.81], ["In", 0.0, 2.02, -2.81], ["In", -1.75, -1.01, -2.81], ["In", -1.76, -3.03, -0.01], ["In", 1.76, -3.03, -0.02], ["In", -1.74, 3.04, -0.02], ["In", -3.51, 0.0, -0.02], ["In", 1.75, 3.04, -0.02], ["In", 3.51, 0.0, -0.01]]}}}, "notes": {"on all the methods": ["Charges from +1 to −1 were calculated, in a supercell of 72 atoms whose images lie 10.6 Å apart. There, at one mean-value k-point, away from Γ, VASP relaxed 22 defect structures with PBEsol, and then, with r²SCAN, the best at each charge that the defect held. A relaxation stops, often at its first step in the second functional, once it is predicted to gain under 4 meV more in the first or 8 meV in the second (16 after its first step), and that gain is counted. One that runs out of steps may have up to 50 meV left. The size correction (after Kumagai and Oba) uses a static permittivity of 12.0 to 13.5 by axis, from our DFT code's perturbation theory with HSE06. That permittivity may not be converged. Of the structures in PBEsol, 12 began from random distortions, at charges of +1, 0 and −1. Where PBEsol left other forms near the best there, the lowest few were relaxed in r²SCAN too. That stage found no clearly lower state that is counted.", "Only the nearest neighbours are listed, so longer bonds may be left out.", "Every value leaves out spin–orbit coupling.", "The host was relaxed with its symmetry kept. On a coarser k-mesh that both codes took, VASP's gap with the supercell's PAW files differs from our DFT code's in HSE06 by −0.010 eV (−1.4%), and in DD-RSH-CAM by +0.002 eV (+0.3%).", "DD-RSH-CAM's share of exact exchange comes from the electronic permittivity in HSE06, since r²SCAN nearly closes the gap, and wasn't made self-consistent. Fitted to the screening in the random-phase approximation on r²SCAN's bands, its inverse range is 1.35 Å⁻¹.", "The search can still miss a lower structure. In 91 settled defects of a random sample, twelve further random starting structures at each charge that they held lowered the least energy at some Fermi level by over 0.1 eV in 11, in r²SCAN's first supercell. The median of those falls was 0.4 eV (17% of the gap), and the largest 1.9 eV. Counting unstable charges too, 27 of 424 states fell by over 0.1 eV. This record's values include no such further random structures.", "To scale any error here, 0.1 eV is 15% of this crystal's gap in HSE06. The tests and other runs of ours that the methods' notes cite mostly used earlier builds of the programs."], "on r²SCAN": ["Aligned by the mean electrostatic potential, HSE06's valence-band top lies 0.49 eV below r²SCAN's, and its conduction-band bottom 0.11 eV above r²SCAN's, whose gap is 0.08 eV with the supercell's settings. Unless it is said below, a deep level stays put while those edges move, so its depth changes by that edge's shift.", "With r²SCAN, VASP also relaxed the states that are stable or nearly so in a larger supercell, of 140 atoms whose images lie 13.6 Å apart, and corrected them likewise. That changed their energies by −0.02 eV at +1, +0.03 eV at 0 and −0.03 eV at −1. In that cell they and the perfect crystal were last relaxed with four k-points in place of one, which by itself changed their energies by up to 0.01 eV, except that a state with a trapped or a widely spread carrier kept one, and takes that change from a state without it. The results include those changes, while the structures are the first cell's. Any other charge takes the change of the nearest one that was repeated. Counting from the valence-band top, the first cell alone gave (0/−1) at 0.15 eV.", "At a charge of 0 the hole has a wide orbital made of the band's own states, so that hole's energy is counted from the valence-band top, and moves with it from r²SCAN to HSE06.", "At a charge of −1, it has 4 N at 2.06 Å, where In had 4 N at 2.16 Å. At a charge of 0, with one unpaired electron and 34% of the atoms' spin on four N, it has 4 N at 2.04 to 2.07 Å, where In had 4 N at 2.16 Å.", "By these energies the crystal can't form from N₂ at 1000 K and 1 bar (−1.03 eV for N), so the growth that needs the least of that gas is taken, whether or not it is the best.", "With the Fermi level at the valence-band top, the formation energy is 2.30 eV at a charge of +1. By these runs that charge is never stable, and in a larger cell the defect may not keep it.", "The level (0/−1) is probably shallow, since nearly all of its depth is the correction for the cell's size.", "The chemical potentials rest on energies at 0 K in r²SCAN, by our DFT code, of the elements, the host and any competing phases, each relaxed within its symmetry and searched for lower magnetic states in small cells. Those phases were picked from lists of known and predicted crystals by earlier calculations and learned potentials' estimates, so one may have been missed. Unmeasured cells that seem to be only the host with a little of the guest weren't counted.", "The potentials depend on a compound of which our lists have no measured structure. If it isn't really so stable, the defect would usually cost less."], "on HSE06": ["Our DFT code then relaxed the perfect cell and four of the defect's structures in HSE06, on the same lattice. The perfect cell's atoms hardly moved. The valence-band top and the gap of 0.68 eV are HSE06's by our DFT code for the crystal's own cell, whose atoms were relaxed likewise, but on a k-mesh and with its symmetry kept. That hardly changed the gap.", "At each structure's end our DFT code searched for a lower electronic state, with the net spin free. The atoms were held in that search, so it can miss a state that is lower only once they have moved. At a charge of +1 it found a state 0.10 eV lower, with a net moment of 2.0 μB, which isn't counted, since a carrier is in a band or a wide orbital there, which gains too much by exchange with itself in so small a cell.", "At a charge of 0 the defect was also relaxed from the structure and spin that it first had in DD-RSH-CAM, which gave the state that counts, whose gain on relaxing is from there.", "With r²SCAN, VASP also relaxed the states that are stable or nearly so in a larger supercell, of 140 atoms whose images lie 13.6 Å apart, and corrected them likewise. That changed their energies by −0.02 eV at +1, +0.03 eV at 0 and −0.03 eV at −1. In that cell they and the perfect crystal were last relaxed with four k-points in place of one, which by itself changed their energies by up to 0.01 eV, except that a state with a trapped or a widely spread carrier kept one, and takes that change from a state without it. HSE06 wasn't run in that cell, and its energies at those charges are given the same changes. Any other charge takes the change of the nearest one that was repeated.", "As the Fermi level rises through the gap, the defect's charge goes from 0 to −1. (0/−1) lies 0.28 eV above the valence-band top and 0.40 eV below the conduction-band bottom. No positive state was found to be stable in the gap (though the crossing (+1/0) lies only 0.19 eV inside the valence band).", "Counting from the valence-band top, the study from r²SCAN's energies, in the same gap, has (0/−1) at 0.10 eV.", "At a charge of −1, it has 4 N at 2.09 Å, where In had 4 N at 2.16 Å. At a charge of 0, with one unpaired electron and 70% of the atoms' spin on one N, it has 3 N at 2.01 Å, where In had 4 N at 2.16 Å (of which 1 N is now 2.77 Å away), and lies 0.4 Å off the site.", "The defect's own relaxation in HSE06 gained 0.04 eV at +1, 0.00 eV at 0 and 0.03 eV at −1.", "At a charge of 0 the defect can capture an electron from the conduction-band bottom, which frees 0.40 eV. The atoms then move, by 3.9 amu^½ Å in mass-weighted distance, and give 0.85 eV to phonons, which is more than that, so it gives off no light. Of that relaxation, 0.10 eV is the correction for the cell's size, mostly for the ions' polarisation beyond it. The motion and its forces are only those within the cell. By the forces that set off that motion, the phonons' mean energy is 29 meV, and so the Huang–Rhys factor is 29. The two states' parabolas cross 0.06 eV up, which is the classical barrier to capture without light. Any error in HSE06's gap passes into these energies. Stiff modes rule the phonons' mean energy, so the Huang–Rhys factor is a lower bound. This hybrid's light, as it's calculated here, wasn't checked against measurement. This capture's relaxation rests on one k-point in the first supercell, and has no usable check on more. ", "The search can miss holes that are trapped on separate anions, and the hybrid was given a further start for them only where its notes say so, on one choice of atoms. So a state with several holes may lie lower than any here, by some tenths of an eV or more, which would move or add levels on the valence band's side."], "on DD-RSH-CAM": ["Our DFT code then relaxed the perfect cell and four of the defect's structures in DD-RSH-CAM, on the same lattice. The perfect cell's atoms hardly moved. The valence-band top and the gap of 0.68 eV are DD-RSH-CAM's by our DFT code for the crystal's own cell, whose atoms were relaxed likewise, but on a k-mesh and with its symmetry kept. That hardly changed the gap. DD-RSH-CAM's share of exact exchange falls from 100% at short range to 14% at long range, which is the inverse of the crystal's electronic permittivity, and is half way between at 0.4 Å.", "At each structure's end our DFT code searched for a lower electronic state, with the net spin free. The atoms were held in that search, so it can miss a state that is lower only once they have moved. At a charge of +1 it found a state 0.14 eV lower, with a net moment of 2.0 μB, which isn't counted, since a carrier is in a band or a wide orbital there, which gains too much by exchange with itself in so small a cell.", "At a charge of +1 the defect was also relaxed from this hybrid's state at a charge of 0, with a further hole put on another N nearby, which gave no clearly lower state with that hole trapped.", "With r²SCAN, VASP also relaxed the states that are stable or nearly so in a larger supercell, of 140 atoms whose images lie 13.6 Å apart, and corrected them likewise. That changed their energies by −0.02 eV at +1, +0.03 eV at 0 and −0.03 eV at −1. In that cell they and the perfect crystal were last relaxed with four k-points in place of one, which by itself changed their energies by up to 0.01 eV, except that a state with a trapped or a widely spread carrier kept one, and takes that change from a state without it. DD-RSH-CAM wasn't run in that cell, and its energies at those charges are given the same changes. Any other charge takes the change of the nearest one that was repeated.", "As the Fermi level rises through the gap, the defect's charge goes from 0 to −1. (0/−1) lies 0.53 eV above the valence-band top and 0.15 eV below the conduction-band bottom. No positive state was found to be stable in the gap (though the crossing (+1/0) lies only 0.20 eV inside the valence band).", "Counting from the valence-band top, the study from r²SCAN's energies, in HSE06's gap of 0.7 eV, has (0/−1) at 0.10 eV. That puts (0/−1) 0.58 eV below HSE06's conduction-band bottom.", "At a charge of −1, it has 4 N at 2.09 Å, where In had 4 N at 2.16 Å. At a charge of 0, with one unpaired electron and 71% of the atoms' spin on one N, it has 3 N at 2.01 Å, where In had 4 N at 2.16 Å (of which 1 N is now 2.77 Å away), and lies 0.4 Å off the site.", "The defect's own relaxation in DD-RSH-CAM gained 0.06 eV at +1, 0.26 eV at 0 and 0.04 eV at −1.", "At a charge of −1 the defect can capture a hole from the valence-band top, which frees 0.53 eV. Its luminescence isn't settled, since a carrier has a wide orbital, which in so small a cell gains too much by exchange with itself, so these numbers are only for information. The atoms then move, by 3.9 amu^½ Å in mass-weighted distance, and give 0.34 eV to phonons, so the emission peaks at 0.19 eV. Of that relaxation, 0.08 eV is the correction for the cell's size, mostly for the ions' polarisation beyond it. The motion and its forces are only those within the cell. By the forces that set off that motion, the phonons' mean energy is 19 meV, and so the Huang–Rhys factor is 17. That makes the band 0.19 eV wide at half its height in the cold, and 0.32 eV at 300 K. The two states' parabolas cross 0.03 eV up, which is the classical barrier to capture without light. Any error in DD-RSH-CAM's gap passes into these energies.", "The search can miss holes that are trapped on separate anions, and the hybrid was given a further start for them only where its notes say so, on one choice of atoms. So a state with several holes may lie lower than any here, by some tenths of an eV or more, which would move or add levels on the valence band's side."]}, "run_times": ["HSE06 single point, with a search for lower states, in our DFT code, 2 runs (72 atoms): 266 to 301 s each on 8 vCPUs (AMD EPYC).", "HSE06 relaxation, with a search for lower states, in our DFT code, 5 runs (72 atoms): 306 to 2,370 s each on 8 vCPUs (AMD EPYC, Intel Xeon).", "HSE06 band edges of the host in our DFT code (4 atoms): 7 s on 16 vCPUs (AMD EPYC).", "HSE06 relaxation of the host's own cell in our DFT code (4 atoms): 11 s on 8 vCPUs (AMD EPYC).", "DD-RSH-CAM single point, with a search for lower states, in our DFT code, 2 runs (72 atoms): 409 to 764 s each on 8 vCPUs (AMD EPYC).", "DD-RSH-CAM relaxation, with a search for lower states, in our DFT code, 5 runs (72 atoms): 298 to 8,867 s each on 8 vCPUs (AMD EPYC, Intel Xeon).", "DD-RSH-CAM band edges of the host in our DFT code, 2 runs (4 atoms): 10 to 19 s each on 16 vCPUs (AMD EPYC, Intel Xeon).", "DD-RSH-CAM relaxation of the host's own cell in our DFT code (4 atoms): 12 s on 8 vCPUs (AMD EPYC).", "HSE06 single point of a reference in our DFT code, 2 runs (1 to 2 atoms): 24 to 49 s each on 8 vCPUs (AMD EPYC).", "r²SCAN single point, with a search for lower states, in our DFT code, 3 runs (72 atoms): 56 to 210 s each on 8 vCPUs (AMD EPYC, Intel Xeon).", "r²SCAN single point of a reference in our DFT code, 2 runs (1 to 2 atoms): 5 to 8 s each on 8 vCPUs (AMD EPYC)."]}